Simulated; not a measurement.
{"formula": "K2SiS3", "space_group": "C2/m", "property": "band gap", "method": {"name": "HSE06, without phonons or spin–orbit coupling, but for the values that name the coupling", "program": "dft", "known_error": "In our tests on 150 semiconductors to which it gave 1 to 4 eV, HSE06 missed the measured gap by 0.3 eV on average, and was up to about 1 eV too narrow in ionic ones."}, "notes": ["Coordinates of k are in the reciprocal axes of the conventional cell."], "structure": {"cell": {"a": 12.833, "b": 6.613, "c": 9.18, "beta": 125.23}, "sites": [["K", "4i", 0.0824, 0, 0.3657], ["K", "4i", 0.3101, 0, 0.1884], ["Si", "4i", 0.3807, 0, 0.8168], ["S", "4g", 0, 0.2551, 0], ["S", "4i", 0.2039, 0, 0.7763], ["S", "4i", 0.3845, 0, 0.5942]], "relaxed_in": "r²SCAN+rVV10", "starting_structure": "a calculated one, made by putting other elements into a structure from the Materials Project or the Crystallography Open Database and relaxing it with the learned potential PET-OMat"}, "values": {"band_gap_eV": 3.78, "gap_type": "indirect", "valence_top_at": "Γ", "conduction_bottom_at": "zone-boundary point k = (1, 0, −0.5)", "least_direct_gap_eV": 3.87, "least_direct_gap_at": "zone-boundary point k = (1, 0, −0.5)", "band_gap_with_spin_orbit_eV": 3.78}, "ground_state": {"method": "r²SCAN+rVV10", "program": "dft", "energy_above_hull_meV_per_atom": 0, "band_gap_eV": 3.07, "magnetic_order": "none"}, "notes_on_the_results": {"notes": ["Spin–orbit coupling doesn't change the gap in r²SCAN on this structure, and so is taken not to change HSE06's."]}, "run_times": {"this_property": ["HSE06 single point with band energies (12 atoms, 18 k-points, bands at 4 k-points): 10 s on 16 vCPUs (AMD EPYC).", "r²SCAN single point, 2 runs (12 atoms): 15 s (36 k-points) and 15 s (120 k-points) on 4 vCPUs (Intel Xeon).", "r²SCAN single point with band energies (12 atoms, 36 k-points, bands at 78 k-points): 4 s on 16 vCPUs (AMD EPYC).", "r²SCAN single point with band energies (12 atoms, 36 k-points, bands at 31 k-points): 12 s on 4 vCPUs (Intel Xeon).", "r²SCAN+SOC single point with band energies (12 atoms, 36 k-points, with a search for the band edges over many further k-points): 18 s on 16 vCPUs (Intel Xeon).", "Together these used 11 vCPU-minutes.", "Of these, the runs added for a study of the band edges with spin–orbit coupling (methods run: r²SCAN, r²SCAN+SOC) used 8.7 vCPU-minutes.", "A calculation may also rest on runs that weren't added for it."]}}